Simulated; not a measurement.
{"material": "W(110) on CoSi₂(111) (fluorite structure)", "family": "metal films on ceramics with which they would react", "design": {"metal": "W(110)", "substrate": "CoSi2(111)"}, "interface": "W(110) on CoSi₂(111) (fluorite structure)", "metal_structure": "bcc", "model": "A clean film on a clean face, at 0 K. It is strained to a common cell with at least six of its atoms to a layer, and never to a smaller one or a multiple of that, even where the two lattices match, so it usually meets the face at many different sites. The work of adhesion is the work to part them, or twice the metal's surface energy if that is less. The contact angle follows from it by the Young–Dupré equation.", "method": "r²SCAN+rVV10 with PAW at 450 eV, in the DFT code. The learned potential PET-MAD searched for the face's reconstruction and the film's placing, and DFT relaxed the lowest that it found, with the ceramic's lower half held and the film's outer layers rigid. There is no dipole correction. Each material's crystal and surface energy, and an insulator's band edges, were calculated once beforehand, and aren't among this design's timed runs.", "check_against_measurements": {"summary": "This method failed its check. On 45 pairs that would react, changes in the work of adhesion were 1.3 J/m² from those of liquid drops, mostly read at second hand, where 0.45 was allowed and predicting none gives 0.94. Under half of the large changes had the right sign. The drops' works were divided by 0.78, for temperature. A real drop lies on the products of its reaction, while this film lies on the unreacted crystal. The angle was not scored, and the height and any barrier are unchecked.", "properties": {}}, "work_of_adhesion_J_per_m2": 4.58, "work_to_part_J_per_m2": 4.58, "work_to_part_before_sides_relax_J_per_m2": 5.07, "work_to_part_by_PET_MAD_J_per_m2": 3.69, "given_back_as_sides_relax_J_per_m2": {"film": 0.09, "ceramic": 0.4}, "contact_angle_degrees": 80, "metal_surface_energy_J_per_m2": 3.91, "ceramic_surface_energy_mean_of_both_faces_J_per_m2": 1.98, "first_layer_above_highest_ceramic_atom_angstrom": 1.96, "first_layer_to_nearest_ceramic_atom": {"W–Si": {"least_angstrom": 2.39, "mean_angstrom": 2.53, "film_atoms": 12, "film_atoms_near_the_least": 11, "near_means_within_angstrom": 0.35}, "W–Co": {"least_angstrom": 2.69, "mean_angstrom": 2.88, "film_atoms": 12, "film_atoms_near_the_least": 10, "near_means_within_angstrom": 0.35}}, "in_the_top_angstrom_of_a_cell_of_the_bare_face": "1 Si and 1 Co", "area_angstrom2": 85.4, "film_principal_strains": [0.0282, -0.0206], "angle_as_laid_between_film_shortest_in_plane_bond_and_face_shortest_repeat_degrees": 23.4, "k_mesh": [4, 2, 1], "crystals": ["CoSi₂ is indexed in Fm-3m, with a = 5.308 Å, as DFT relaxed it. It started from the Crystallography Open Database's entry 1008148, which PET-MAD relaxed first."], "structure_relaxed_by_PET_MAD": {"cell_angstrom": [[5.63, 3.25, 0.0], [-3.753, 13.001, 0.0], [0.0, 0.0, 27.223]], "elements": ["Si", "Si", "Si", "Si", "Si", "Si", "Si", "Co", "Co", "Co", "Co", "Co", "Co", "Co", "Si", "Si", "Si", "Si", "Si", "Si", "Si", "Si", "Si", "Si", "Si", "Si", "Si", "Si", "Co", "Co", "Co", "Co", "Co", "Co", "Co", "Si", "Si", "Si", "Si", "Si", "Si", "Si", "Si", "Si", "Si", "Si", "Si", "Si", "Si", "Co", "Co", "Co", "Co", "Co", "Co", "Co", "Si", "Si", "Si", "Si", "Si", "Si", "Si", "W", "W", "W", "W", "W", "W", "W", "W", "W", "W", "W", "W", "W", "W", "W", "W", "W", "W", "W", "W", "W", "W", "W", "W", "W", "W", "W", "W", "W", "W", "W", "W", "W", "W", "W", "W", "W", "W", "W", "W", "W", "W", "W", "W", "W", "W", "W", "W"], "positions_angstrom": [[1.881, 11.924, 5.5], [-1.872, 11.924, 5.5], [3.758, 8.673, 5.5], [0.005, 8.673, 5.5], [3.758, 2.173, 5.5], [0.005, 2.173, 5.5], [1.881, 5.423, 5.5], [0.007, 10.841, 6.154], [1.884, 14.092, 6.154], [1.884, 7.591, 6.154], [-1.869, 7.591, 6.154], [1.884, 1.09, 6.154], [3.76, 4.341, 6.154], [0.007, 4.341, 6.154], [-1.869, 9.758, 6.939], [0.008, 13.008, 6.939], [0.008, 6.508, 6.939], [1.884, 9.758, 6.939], [0.008, 0.007, 6.939], [1.884, 3.257, 6.939], [3.761, 6.508, 6.939], [0.0, 10.834, 8.44], [1.877, 14.085, 8.44], [1.877, 7.584, 8.44], [-1.876, 7.584, 8.44], [1.877, 1.084, 8.44], [3.753, 4.334, 8.44], [0.0, 4.334, 8.44], [-1.877, 9.751, 9.237], [0.0, 13.001, 9.237], [0.0, 6.501, 9.237], [1.877, 9.751, 9.237], [0.0, 0.0, 9.237], [1.877, 3.25, 9.237], [3.753, 6.501, 9.237], [1.88, 11.928, 10.022], [-1.878, 11.928, 10.044], [3.76, 8.662, 10.043], [0.01, 8.666, 10.021], [3.754, 2.169, 9.861], [-0.006, 2.164, 9.99], [1.878, 5.417, 9.86], [-1.839, 9.789, 11.534], [-0.01, 12.978, 11.478], [-0.023, 6.499, 11.479], [1.931, 9.76, 11.534], [1.913, 16.328, 11.542], [1.761, 3.179, 11.477], [3.84, 6.489, 11.541], [1.881, 12.025, 12.425], [-1.862, 11.943, 12.517], [3.782, 8.662, 12.518], [0.098, 8.613, 12.425], [-0.04, 15.207, 12.048], [-0.028, 2.147, 12.739], [1.892, 5.356, 12.048], [0.092, 10.763, 12.961], [1.703, 14.25, 12.865], [1.934, 7.344, 12.867], [-1.89, 7.695, 12.961], [-1.669, 14.17, 13.032], [3.591, 4.238, 12.893], [0.179, 4.466, 13.03], [3.571, 21.873, 14.949], [3.184, 19.169, 15.048], [2.878, 16.468, 15.031], [1.64, 28.435, 14.989], [1.346, 25.675, 15.064], [1.057, 22.951, 14.986], [0.69, 20.258, 15.03], [6.082, 20.843, 15.193], [5.717, 18.156, 14.95], [-1.125, 26.76, 15.037], [4.144, 27.329, 15.065], [3.85, 24.644, 15.039], [4.937, 22.732, 17.264], [4.624, 20.002, 17.277], [4.326, 17.29, 17.232], [3.061, 29.231, 17.255], [2.741, 26.511, 17.253], [2.451, 23.784, 17.255], [2.128, 21.099, 17.232], [1.855, 18.403, 17.292], [1.515, 15.657, 17.264], [0.265, 27.593, 17.261], [-0.064, 24.867, 17.253], [-0.363, 22.182, 17.261], [3.536, 21.904, 19.488], [3.223, 19.195, 19.488], [2.91, 16.487, 19.488], [1.659, 28.404, 19.488], [1.346, 25.696, 19.488], [1.033, 22.987, 19.488], [0.721, 20.279, 19.488], [6.038, 20.82, 19.488], [5.725, 18.112, 19.488], [-1.156, 26.779, 19.488], [4.161, 27.321, 19.488], [3.848, 24.612, 19.488], [4.943, 22.716, 21.723], [4.63, 20.008, 21.723], [4.317, 17.299, 21.723], [3.066, 29.217, 21.723], [2.754, 26.509, 21.723], [2.441, 23.8, 21.723], [2.128, 21.091, 21.723], [1.815, 18.383, 21.723], [1.503, 15.674, 21.723], [0.252, 27.592, 21.723], [-0.061, 24.883, 21.723], [-0.374, 22.175, 21.723]]}, "structure_relaxed_by_DFT": {"cell_angstrom": [[5.63, 3.25, 0.0], [-3.753, 13.001, 0.0], [0.0, 0.0, 27.223]], "elements": ["Si", "Si", "Si", "Si", "Si", "Si", "Si", "Co", "Co", "Co", "Co", "Co", "Co", "Co", "Si", "Si", "Si", "Si", "Si", "Si", "Si", "Si", "Si", "Si", "Si", "Si", "Si", "Si", "Co", "Co", "Co", "Co", "Co", "Co", "Co", "Si", "Si", "Si", "Si", "Si", "Si", "Si", "Si", "Si", "Si", "Si", "Si", "Si", "Si", "Co", "Co", "Co", "Co", "Co", "Co", "Co", "Si", "Si", "Si", "Si", "Si", "Si", "Si", "W", "W", "W", "W", "W", "W", "W", "W", "W", "W", "W", "W", "W", "W", "W", "W", "W", "W", "W", "W", "W", "W", "W", "W", "W", "W", "W", "W", "W", "W", "W", "W", "W", "W", "W", "W", "W", "W", "W", "W", "W", "W", "W", "W", "W", "W", "W", "W"], "positions_angstrom": [[1.881, 11.924, 5.5], [-1.872, 11.924, 5.5], [3.758, 8.673, 5.5], [0.005, 8.673, 5.5], [3.758, 2.173, 5.5], [0.005, 2.173, 5.5], [1.881, 5.423, 5.5], [0.007, 10.841, 6.154], [1.884, 14.092, 6.154], [1.884, 7.591, 6.154], [-1.869, 7.591, 6.154], [1.884, 1.09, 6.154], [3.76, 4.341, 6.154], [0.007, 4.341, 6.154], [-1.869, 9.758, 6.939], [0.008, 13.008, 6.939], [0.008, 6.508, 6.939], [1.884, 9.758, 6.939], [0.008, 0.007, 6.939], [1.884, 3.257, 6.939], [3.761, 6.508, 6.939], [0.0, 10.834, 8.44], [1.877, 14.085, 8.44], [1.877, 7.584, 8.44], [-1.876, 7.584, 8.44], [1.877, 1.084, 8.44], [3.753, 4.334, 8.44], [0.0, 4.334, 8.44], [-1.877, 9.751, 9.237], [0.0, 13.001, 9.237], [0.0, 6.501, 9.237], [1.877, 9.751, 9.237], [0.0, 0.0, 9.237], [1.877, 3.25, 9.237], [3.753, 6.501, 9.237], [1.879, 11.931, 10.036], [-1.88, 11.916, 10.068], [3.751, 8.665, 10.067], [0.013, 8.662, 10.037], [3.755, 2.159, 9.861], [-0.011, 2.161, 9.999], [1.871, 5.422, 9.859], [-1.83, 9.793, 11.514], [-0.016, 12.977, 11.475], [-0.03, 6.501, 11.474], [1.934, 9.772, 11.513], [1.914, 16.333, 11.54], [1.739, 3.171, 11.488], [3.842, 6.494, 11.54], [1.898, 12.021, 12.421], [-1.848, 11.92, 12.595], [3.769, 8.692, 12.596], [0.102, 8.634, 12.423], [-0.043, 15.205, 12.049], [-0.013, 2.159, 12.78], [1.886, 5.361, 12.047], [0.144, 10.77, 12.962], [1.697, 14.247, 12.845], [1.928, 7.345, 12.846], [-1.86, 7.742, 12.961], [-1.662, 14.167, 13.044], [3.618, 4.256, 12.836], [0.179, 4.478, 13.043], [3.554, 21.846, 14.944], [3.158, 19.159, 15.011], [2.83, 16.442, 15.008], [1.591, 28.443, 14.979], [1.285, 25.64, 14.997], [1.034, 22.909, 14.977], [0.642, 20.232, 15.007], [6.07, 20.84, 15.129], [5.684, 18.156, 14.944], [-1.16, 26.755, 15.008], [4.083, 27.297, 14.996], [3.824, 24.622, 15.009], [4.919, 22.718, 17.23], [4.612, 19.996, 17.246], [4.301, 17.288, 17.2], [3.049, 29.21, 17.21], [2.716, 26.497, 17.206], [2.427, 23.787, 17.211], [2.11, 21.081, 17.2], [1.835, 18.394, 17.243], [1.493, 15.653, 17.23], [0.251, 27.589, 17.208], [-0.089, 24.855, 17.205], [-0.376, 22.174, 17.206], [3.523, 21.895, 19.446], [3.21, 19.186, 19.446], [2.897, 16.478, 19.446], [1.646, 28.396, 19.446], [1.333, 25.687, 19.446], [1.02, 22.978, 19.446], [0.708, 20.27, 19.446], [6.025, 20.812, 19.446], [5.712, 18.103, 19.446], [-1.169, 26.77, 19.446], [4.148, 27.312, 19.446], [3.835, 24.604, 19.446], [4.93, 22.708, 21.681], [4.617, 19.999, 21.681], [4.304, 17.29, 21.681], [3.054, 29.208, 21.681], [2.741, 26.5, 21.681], [2.428, 23.791, 21.681], [2.115, 21.082, 21.681], [1.802, 18.374, 21.681], [1.49, 15.665, 21.681], [0.239, 27.583, 21.681], [-0.074, 24.874, 21.681], [-0.387, 22.166, 21.681]]}, "notes_on_the_results": {"warnings": ["The ceramic itself would cleave for less than the work of adhesion, at 3.95 J/m².", "By PET-MAD's energies of known phases, these two would react, by 0.08 eV an atom. This is their contact before any new phase has grown."]}, "run_times": ["search of a film's placings with PET-MAD (111 atoms): 106 s on 16 vCPUs (AMD EPYC).", "r²SCAN+rVV10 relaxation of a slab, 5 runs (48 to 111 atoms): 34 to 584 s each on 16 vCPUs (AMD EPYC, Intel Xeon)."]}